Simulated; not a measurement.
{"formula": "CaYAuSe3", "space_group": "P2_1/m", "property": "relaxed structure and formation energy", "method": {"name": "r²SCAN", "program": "dft", "known_error": "On compounds other than oxides and halides in our tests, it missed measured formation enthalpies by 0.06 eV per atom and volumes by 1.6% on average. Its competing phases and elements may have used any of our builds. Put on one zero, their energies agreed within 0.13 meV per atom in nine of ten, but about one magnetic run in fifty ended in another state."}, "notes": ["DFT took every step of the relaxation. No distortion of lower symmetry was looked for, except any that an order of spins or orbitals brings, so the crystal may be unstable against one.", "The values with spin–orbit coupling rest on a further run, with no atom moved. All the others leave it out.", "The hull is built from a list of measured and predicted phases of these elements, in the same method. Most of those were relaxed by a learned potential and then loosely by DFT, which in a few left the potential's cell as it was.", "In our tests the cohesive energies of 22 transition metals missed by 0.4 eV per atom on average, and a compound carries its elements' errors in proportion.", "A label such as Se1 counts that element's sites, in the structure's order.", "Our list of phases has no other structure of this formula, so none was compared."], "caution": "Some of these results are doubtful; see the notes after them.", "values": {"formation_energy_eV_per_atom": -1.646, "energy_above_hull_meV_per_atom": 67, "cohesive_energy_eV_per_atom": 4.51, "band_gap_eV": 0.0, "states_at_fermi_level_per_eV_per_atom": 0.009, "unenhanced_sommerfeld_coefficient_mJ_per_K2_per_mol_of_atoms": 0.02, "density_g_per_cm3": 6.32, "volume_Å3_per_atom": 24.66, "magnetic_order": "none", "formation_energy_with_spin_orbit_eV_per_atom": -1.643, "band_gap_with_spin_orbit_eV": 0.0, "states_at_fermi_level_with_spin_orbit_per_eV_per_atom": 0.01, "dimensions_of_bonding": 3, "is_polar": false, "nearest_neighbours_Å": {"Au–Se": 2.63, "Y–Se": 2.86, "Ca–Se": 3.0}, "neighbours": {"Ca": "7 Se (6 at 3.00 to 3.06 and 1 at 3.50 Å) and 1 Au at 3.22 Å", "Y": "6 Se at 2.86 to 2.91 Å and 2 Au at 3.22 Å [YSe₆ octahedron, angles 83 to 101°]", "Au": "4 Se (1 at 2.63, 2 at 2.65 and 1 at 3.30 Å), 2 Au at 2.91 Å, 1 Ca at 3.22 Å and 2 Y at 3.22 Å [1 more Se at 3.94 Å]", "Se1": "1 Au at 2.63 Å, 2 Y at 2.86 Å and 2 Ca at 3.05 Å", "Se2": "3 Y (2 at 2.88 and 1 at 2.89 Å) and 2 Ca at 3.00 Å", "Se3": "3 Au (2 at 2.65 and 1 at 3.30 Å), 1 Y at 2.91 Å and 3 Ca (2 at 3.06 and 1 at 3.50 Å)"}, "shortest_distances_of_other_pairs_Å": {"Ca–Y": 3.94}, "lowest_mixture_of_other_formulas": [{"formula": "Y2Se3", "space_group": "Fddd", "share_of_atoms": 0.417, "formation_energy_eV_per_atom": -2.198, "structure_is_from": "the Materials Project"}, {"formula": "CaSe", "space_group": "Fm-3m", "share_of_atoms": 0.333, "formation_energy_eV_per_atom": -2.324, "structure_is_from": "the Materials Project"}, {"formula": "AuSe", "space_group": "C2/m", "share_of_atoms": 0.167, "formation_energy_eV_per_atom": -0.132, "structure_is_from": "the Materials Project"}, {"formula": "Au", "share_of_atoms": 0.083}], "energy_above_that_mixture_meV_per_atom": 67}, "structure": {"cell": {"a": 7.843, "b": 4.037, "c": 9.672, "beta": 104.92}, "sites": [["Ca", "2e", 0.2387, 0.25, 0.2826], ["Y", "2e", 0.6873, 0.25, 0.1706], ["Au", "2e", 0.1204, 0.25, 0.5777], ["Se", "2e", 0.0547, 0.25, 0.8313], ["Se", "2e", 0.5824, 0.25, 0.8619], ["Se", "2e", 0.6848, 0.25, 0.471]], "relaxed_in": "r²SCAN", "before_relaxation": {"source": "a calculated one from the Open Quantum Materials Database", "space_group": "P2_1/m", "cell": {"a": 7.843, "b": 4.029, "c": 9.713, "beta": 105.14}, "sites": [["Ca", "2e", 0.2342, 0.25, 0.282], ["Y", "2e", 0.6846, 0.25, 0.1701], ["Au", "2e", 0.1184, 0.25, 0.5819], ["Se", "2e", 0.0562, 0.25, 0.8371], ["Se", "2e", 0.585, 0.25, 0.8613], ["Se", "2e", 0.6833, 0.25, 0.4719]]}}, "notes_on_the_results": {"notes": ["The states at the Fermi level are averaged over about 0.1 eV. The mesh of k-points doesn't resolve so few, so they and the Sommerfeld coefficient are only rough.", "Through its 7 Se, Ca shares faces with 2 Ca and 1 Y, edges with 2 Ca, 1 Y and 3 Au, and corners with 8 Y and 5 Au. Through its 6 Se, Y shares a face with 1 Ca, edges with 1 Ca, 4 Y and 2 Au, and corners with 8 Ca and 1 Au. Through its 4 Se, Au shares edges with 3 Ca, 2 Y and 2 Au, and corners with 5 Ca, 1 Y and 2 Au (Au–Se–Au 99°).", "Started from a learned potential's guess instead, DFT relaxes the crystal into another form, which isn't clearly lower.", "The formation energy is relative to fcc Ca, hcp Y (ferromagnetic in r²SCAN, unlike the real metal; the moments lower that metal by about 40 meV per Y atom), fcc Au and trigonal Se.", "No lower state came from starting with parallel spins.", "Any gap is under 0.05 eV, as the valence and conduction bands touch or nearly do. They are at most 0.02 eV apart.", "With spin–orbit coupling any gap is at most 0.02 eV.", "Its bands, in r²SCAN, touch or overlap only slightly, and that functional can close a real gap."]}, "run_times": {"relaxation_and_ground_state": ["The learned potential PET-MAD, first guess at the structure, which DFT may not use (12 atoms): 14 s on 4 vCPUs (AMD EPYC).", "r²SCAN single point, 4 runs (12 atoms): from 16 s (36 k-points, spin-polarised) to 18 s (120 k-points, light settings) on 4 vCPUs (AMD EPYC), summing to 68 s.", "r²SCAN single point, 6 runs (12 atoms): from 11 s (120 k-points, spin-polarised, light settings) to 25 s (300 k-points) on 16 vCPUs (AMD EPYC), summing to 85 s.", "r²SCAN relaxation, 4 runs (12 atoms): from 10 s (48 k-points, 5 steps) to 19 s (140 k-points, 5 steps) on 16 vCPUs, summing to 66 s.", "r²SCAN single point with band energies, 2 runs (12 atoms, 150 k-points): 8 s (bands at 16 k-points) and 19 s (bands at 227 k-points) on 16 vCPUs (AMD EPYC).", "r²SCAN single point with density of states (12 atoms, 72 k-points, 576-point k-mesh for the density of states): 18 s on 16 vCPUs (AMD EPYC).", "r²SCAN+SOC single point with density of states (12 atoms, 72 k-points, 576-point k-mesh for the density of states): 4.4 min on 16 vCPUs (AMD EPYC).", "r²SCAN+SOC single point with band energies (12 atoms, 72 k-points, bands at 12 k-points): 25 s on 16 vCPUs (Intel Xeon).", "Together these used 2.2 vCPU-hours."]}}